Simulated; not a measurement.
{"formula": "Y5Sc4Al4", "space_group": "C2/m", "property": "relaxed structure and formation energy", "method": {"name": "r²SCAN", "program": "dft", "known_error": "On alloys and other crystals with few anions or none in our tests, it missed measured formation enthalpies by 0.05 eV per atom and volumes by 1.5% on average. Its competing phases and elements may have used any of our builds. Put on one zero, their energies agreed within 0.13 meV per atom in nine of ten, but about one magnetic run in fifty ended in another state."}, "notes": ["A learned potential took the relaxation's first steps, and DFT finished it. No distortion of lower symmetry was looked for, except any that an order of spins or orbitals brings, so the crystal may be unstable against one.", "The hull is built from a list of measured and predicted phases of these elements, in the same method. Most of those were relaxed by a learned potential and then loosely by DFT, which in a few left the potential's cell as it was.", "In our tests the cohesive energies of 22 transition metals missed by 0.4 eV per atom on average, and a compound carries its elements' errors in proportion.", "The states at the Fermi level are averaged over about 0.1 eV.", "A label such as Y1 counts that element's sites, in the structure's order.", "The formation energy is relative to hcp Y (ferromagnetic in r²SCAN, unlike the real metal; the moments lower that metal by about 40 meV per Y atom), hcp Sc (ferromagnetic in r²SCAN, unlike the real metal; the moments lower that metal by about 40 meV per Sc atom) and fcc Al."], "caution": "Some of these results are doubtful; see the notes after them.", "values": {"formation_energy_eV_per_atom": -0.292, "energy_above_hull_meV_per_atom": 36, "cohesive_energy_eV_per_atom": 4.22, "band_gap_eV": 0.0, "states_at_fermi_level_per_eV_per_atom": 0.78, "unenhanced_sommerfeld_coefficient_mJ_per_K2_per_mol_of_atoms": 1.84, "density_g_per_cm3": 3.68, "volume_Å3_per_atom": 25.4, "magnetic_order": "antiferromagnetic", "kind_of_order_is_decided_in_this_method": true, "net_moment_μB_per_formula_unit": 0.0, "dimensions_of_bonding": 3, "is_polar": false, "nearest_neighbours_Å": {"Sc–Al": 2.84, "Y–Al": 3.06}, "neighbours": {"Y1": "4 Al (2 at 3.07 and 2 at 3.14 Å) and 8 Y (4 at 3.55 and 4 at 3.61 Å) [cuboctahedron]", "Y2": "5 Al (1 at 3.09, 2 at 3.31 and 2 at 3.44 Å), 4 Sc (1 at 3.43, 1 at 3.44 and 2 at 3.62 Å) and 6 Y at 3.61 to 3.90 Å", "Y3": "5 Al (2 at 3.06, 1 at 3.16 and 2 at 3.35 Å), 4 Sc (2 at 3.30, 1 at 3.32 and 1 at 3.63 Å) and 4 Y (2 at 3.55, 1 at 3.63 and 1 at 3.87 Å)", "Sc1": "5 Al (3 at 2.96 to 3.06 and 2 at 3.49 to 3.55 Å), 5 Sc (2 at 3.11, 1 at 3.58 and 2 at 3.68 Å) and 4 Y (2 at 3.30, 1 at 3.44 and 1 at 3.63 Å)", "Sc2": "3 Al (2 at 2.84 and 1 at 2.88 Å), 5 Sc (2 at 3.11, 1 at 3.24 and 2 at 3.68 Å) and 4 Y (1 at 3.32, 1 at 3.43 and 2 at 3.62 Å)", "Al1": "4 Sc (2 at 2.84, 1 at 2.96 and 1 at 3.49 Å) and 6 Y at 3.07 to 3.35 Å", "Al2": "4 Sc (1 at 2.88, 2 at 3.06 and 1 at 3.55 Å) and 6 Y at 3.06 to 3.44 Å"}, "lowest_mixture_of_other_formulas": [{"formula": "Sc2Al", "space_group": "P6_3/mmc", "share_of_atoms": 0.462, "formation_energy_eV_per_atom": -0.376, "structure_is_from": "the Materials Project"}, {"formula": "Y2Al", "space_group": "Pnma", "share_of_atoms": 0.462, "formation_energy_eV_per_atom": -0.336, "structure_is_from": "the Materials Project"}, {"formula": "Y", "share_of_atoms": 0.077}], "energy_above_that_mixture_meV_per_atom": 36}, "structure": {"cell": {"a": 16.178, "b": 4.802, "c": 10.873, "beta": 128.58}, "sites": [["Y", "2a", 0, 0, 0], ["Y", "4i", 0.3085, 0, 0.9305], ["Y", "4i", 0.3979, 0, 0.6967], ["Sc", "4i", 0.1214, 0, 0.5278], ["Sc", "4i", 0.4012, 0, 0.3133], ["Al", "4i", 0.0756, 0, 0.8019], ["Al", "4i", 0.2287, 0, 0.3259]], "relaxed_in": "r²SCAN", "before_relaxation": {"source": "a calculated one from the Alexandria database", "space_group": "I4/m", "cell": {"a": 11.845, "c": 4.704}, "sites": [["Y", "2a", 0, 0, 0], ["Y", "8h", 0.3053, 0.39, 0], ["Sc", "8h", 0.1004, 0.5913, 0], ["Al", "8h", 0.0841, 0.2454, 0]]}}, "notes_on_the_results": {"notes": ["The crystal's relaxation began in space group I4/m with 13 atoms in the primitive cell, and didn't keep that symmetry.", "Another structure of this formula, one from Alexandria in space group I4/m, lies 11 meV per atom above the crystal.", "DFT often gives a metal weak moments that the real one lacks, so this one's may not be real.", "Against the structure on which the magnetic orders were first compared, the lowest one's relaxation strains the crystal by up to 10.1% and shifts atoms by up to 0.32 Å."]}, "run_times": {"relaxation_and_ground_state": ["The learned potential PET-MAD, first guess at the structure, which DFT may not use (13 atoms): 11 s on 4 vCPUs (AMD EPYC).", "r²SCAN single point, 15 runs: from 9 s (13 atoms, 24 k-points, spin-polarised) to 7.5 min (13 atoms, 160 k-points, spin-polarised, light settings) on 4 vCPUs, summing to 36 min.", "r²SCAN single point, 4 runs (26 atoms, spin-polarised): from 39 s (80 k-points, light settings) to 3.5 min (96 k-points, light settings) on 16 vCPUs, summing to 6.7 min.", "r²SCAN single point (26 atoms, 192 k-points, spin-polarised): 10 s on one H100 GPU.", "r²SCAN relaxation, 2 runs (spin-polarised): 5 s (13 atoms, 160 k-points, 6 steps) and 6 s (26 atoms, 80 k-points, 5 steps) on one H100 GPU.", "r²SCAN relaxation (26 atoms, 192 k-points, spin-polarised, 12 steps): 8.9 min on 16 vCPUs (AMD EPYC).", "r²SCAN single point with band energies (26 atoms, 192 k-points, bands at 111 k-points, spin-polarised): 2.0 min on 16 vCPUs (AMD EPYC).", "Together these used 7.1 vCPU-hours and 21 s of an H100."]}}